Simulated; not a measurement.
{"title": "The residual resistivity of Al3Y (D019) with a long-range order of 0.00", "composition, at.%": {"Y": 25.0, "Al": 75.0}, "the perfect crystal": "Al3Y (D019), P6_3/mmc (194)", "series": ["The residual resistivity of Al3Y (D019) as it loses its order", "The residual resistivity of aluminides with a long-range order of about 0"], "method": "The Kubo–Greenwood formula, summed by our own script on the levels and velocities of plane-wave PAW DFT in VASP 6.6.1, in r²SCAN, PBEsol and LDA, all on structures that PBEsol relaxed at 400 eV on 2×2×2 k-points. Each method has one self-consistent run on each cell, on 8 other inequivalent k-points, at 400 eV, with a Gaussian smearing of 0.1 eV and the PBE PAW datasets Al and Y_sv. The runs have no spin, and no moments were tried. A periodic cell conducts perfectly by itself, so each one's conductivity, as a mean over directions, was summed with an added scattering rate η of 0.1 to 0.5 eV (a Lorentzian's half width), and fitted to 1/(ρ + aη) + cη. The result is the cells' mean ρ, and the extrapolation is our own. The atoms are at rest, so it leaves out phonons, as well as grain boundaries, surfaces, spin–orbit coupling and localisation beyond the cell.", "structures found by": "Three supercells of different shapes each had 48 Y and 144 Al sites. In each, 36 random atoms of each element swapped places. The long-range order is 1 less the shares of each element's sites that hold the other, so that 0 is random. Each cell was shaken and relaxed on the learned potential PET-MAD, and PBEsol then relaxed its atoms and its cell. The disorder is frozen in, and wasn't annealed. We didn't calculate whether the crystal would hold so much, or would hold it in this form, so a real film may instead have other defects, clusters or a second phase.", "our tests": "We compared about 680 of our results with about 3 defects for each 100 sites, in PBEsol, with the dilute limit by another method and program, which they needn't match exactly. In hosts with ample carriers, about 530 defects with no spin gave a median of 0.99 times that limit, with four fifths between 0.78 and 1.22 times, and all between 0.3 and 2.5. Another 70 weak scatterers, whose limit is under 5 µΩ·cm, gave 0.8 to 2.3 times, and 34 that were run with spin 0.2 to 1.9. In semimetals and other hosts with few carriers, 46 gave 0.1 to 3.3 times. That leaves out the cases that we call unresolved and ten whose guests lay in another place, and no larger amount was compared. The functionals share these errors, so their spread is no bound on them.", "lab check": "This method narrowly passed its lab check on crystals. r²SCAN (or PBEsol, for three with moments) was off by a factor of 1.32 on average, where our limit for passing is 1.35, against the measured residual resistivities of 21 crystals with 2 to 26% of vacancies or solutes. It gave 0.6 to 1.3 times the measured value, but 3.5 times for one nitride whose perfect crystal is unstable. It put in the right order all ten pairs that differ only in amount, and whose measured values differ by over 20%. None had interstitials or exchanged atoms, and none was of NiAl, TiN, Ru, Mo, Rh or Ir.", "doubts": ["Some of these results are doubtful; see the notes after them."], "results": {"r²SCAN": {"the residual resistivity, in µΩ·cm": 128, "the same from each cell alone, µΩ·cm": [123, 125, 135], "the same from η of 0.2 to 0.6 eV, µΩ·cm": 128, "states at the Fermi level, per eV and atom": 0.47, "the perfect crystal's states there": 0.37, "energy over the perfect crystal, eV per atom": 0.221}, "PBEsol": {"the residual resistivity, in µΩ·cm": 123, "the same from each cell alone, µΩ·cm": [119, 120, 130], "the same from η of 0.2 to 0.6 eV, µΩ·cm": 123, "states at the Fermi level, per eV and atom": 0.51, "the perfect crystal's states there": 0.41, "energy over the perfect crystal, eV per atom": 0.212}, "LDA": {"the residual resistivity, in µΩ·cm": 123, "the same from each cell alone, µΩ·cm": [119, 120, 131], "the same from η of 0.2 to 0.6 eV, µΩ·cm": 123, "states at the Fermi level, per eV and atom": 0.52, "the perfect crystal's states there": 0.41, "energy over the perfect crystal, eV per atom": 0.218}}, "the methods' range, as % of their mean": 4, "each element's rough share of the states at the Fermi level within the atoms' spheres, in r²SCAN, %": {"Y": 69, "Al": 31}, "the relaxed cells, in PBEsol": {"density, g/cm³": 3.5, "the perfect crystal's density, g/cm³": 3.68, "swelling over the perfect crystal with as many sites, % by volume (unsure by 0.5 points or more)": 5.2, "the largest principal strain of any cell against the perfect crystal, at equal volumes, % (unsure by up to 2 points)": 9.5, "rms move of the atoms from their sites, Å": 1.38, "shortest and typical distance from an atom of the first element to the nearest of the second, Å": {"Y–Y": [3.2, 3.49], "Y–Al": [2.8, 2.96], "Al–Al": [2.48, 2.65]}}, "the first cell": {"vectors, Å": [[6.118, 11.094, 10.063], [5.403, -10.816, 10.22], [11.637, 0.477, -10.218]], "atoms, Å": [["Al", 15.24, -1.74, -2.44], ["Al", 12.83, -4.94, -0.58], ["Al", 14.95, 0.02, -0.1], ["Al", 13.28, -2.19, -0.63], ["Al", 4.67, -4.81, 6.71], ["Al", 7.39, -4.85, 5.93], ["Al", 14.48, 2.77, -4.07], ["Al", 12.92, 4.61, -5.48], ["Al", 8.6, -5.76, 11.58], ["Al", 1.23, 1.17, 1.34], ["Al", 10.98, -2.93, 4.16], ["Al", 8.25, -2.96, 4.19], ["Al", 10.66, -0.29, 4.16], ["Al", 7.97, 0.01, 4.72], ["Al", 12.24, -1.31, 1.81], ["Al", 10.11, -5.21, 0.52], ["Al", 12.06, -4.01, 1.85], ["Al", 9.25, -1.68, 6.31], ["Al", 12.63, -3.25, 8.63], ["Al", 8.08, -3.0, 8.76], ["Al", 10.42, -1.66, 8.57], ["Al", 7.58, -0.13, 8.47], ["Al", 12.07, -1.48, 6.24], ["Al", 13.59, -4.89, 6.7], ["Al", 9.03, -2.68, 11.56], ["Al", 11.01, -2.93, 13.41], ["Al", 18.69, -1.3, 3.14], ["Al", 11.64, -2.11, 10.89], ["Al", 10.12, -4.46, 9.76], ["Al", 12.56, -4.66, 11.38], ["Al", 12.05, -7.28, 5.34], ["Al", 12.25, -5.86, 8.86], ["Al", 8.47, -8.28, 10.3], ["Al", 8.46, 3.16, -2.57], ["Al", 7.23, 1.06, -3.91], ["Al", 10.07, 1.3, -3.64], ["Al", 5.4, 3.84, 0.8], ["Al", 6.55, 2.3, 3.08], ["Al", 5.56, 1.37, 5.41], ["Al", 8.25, 4.4, 3.51], ["Al", 5.57, 5.09, 3.31], ["Al", 7.85, 0.27, 1.99], ["Al", 10.22, 0.86, 1.31], ["Al", 7.43, 5.28, 5.92], ["Al", 6.37, 2.45, 7.76], ["Al", 8.75, 3.85, 7.8], ["Al", 9.78, 6.17, 6.74], ["Al", 7.97, 2.66, 5.51], ["Al", 10.28, 2.47, 4.0], ["Al", 17.01, 4.08, 0.94], ["Al", 9.17, 2.38, 15.16], ["Al", 7.35, 4.68, 12.41], ["Al", 16.52, 4.84, 3.43], ["Al", 7.69, -0.38, 11.16], ["Al", 10.43, 0.47, 10.46], ["Al", 20.56, -1.43, 5.7], ["Al", 6.73, 8.11, 10.15], ["Al", 16.53, 8.82, -2.12], ["Al", 20.2, 2.31, 9.54], ["Al", 19.32, -0.93, 8.22], ["Al", 11.69, -1.22, 15.41], ["Al", 5.44, 6.93, 5.84], ["Al", 14.76, -2.22, 1.76], ["Al", 17.05, -3.89, 3.72], ["Al", 14.75, -3.09, 4.85], ["Al", 16.5, -0.3, 2.2], ["Al", 14.05, -0.63, 3.71], ["Al", 5.7, -1.86, 9.63], ["Al", 14.77, -4.73, 2.42], ["Al", 6.63, -3.89, 11.36], ["Al", 14.72, -0.53, 6.33], ["Al", 17.47, -2.88, 8.93], ["Al", 15.06, -2.64, 7.69], ["Al", 16.37, -0.34, 8.55], ["Al", 16.76, -4.45, 6.42], ["Al", 10.48, 2.1, -0.96], ["Al", 13.0, 5.55, -0.56], ["Al", 4.77, 4.17, 5.93], ["Al", 4.63, 0.28, 7.8], ["Al", 12.36, 1.16, 2.68], ["Al", 13.54, 4.63, 4.03], ["Al", 10.79, 5.29, 4.04], ["Al", 14.63, 5.21, 1.48], ["Al", 12.9, 1.57, 0.06], ["Al", 17.12, 1.44, 0.2], ["Al", 11.19, 3.9, 6.29], ["Al", 12.72, 2.65, 8.11], ["Al", 10.68, 3.13, 9.59], ["Al", 11.79, 5.34, 8.49], ["Al", 14.11, 4.72, 6.85], ["Al", 16.2, 0.77, 4.69], ["Al", 11.81, 4.86, 11.33], ["Al", 14.43, 2.27, 13.47], ["Al", 10.88, 2.47, 12.47], ["Al", 6.73, -6.65, 3.8], ["Al", 14.13, 4.5, 9.68], ["Al", 13.14, 2.32, 10.82], ["Al", 15.3, 0.63, 11.04], ["Al", 5.57, -7.46, 6.36], ["Al", 5.15, -8.37, 9.37], ["Al", 8.47, -7.16, 6.17], ["Al", 11.96, 1.5, 14.91], ["Al", 9.91, -9.32, 5.51], ["Al", 15.93, -0.95, 13.29], ["Al", 17.75, -1.0, 11.01], ["Al", 9.64, 5.78, 1.78], ["Al", 14.88, 7.58, -0.23], ["Al", 14.26, -0.36, 15.33], ["Al", 10.85, 7.78, 8.68], ["Al", 5.62, 1.1, 0.68], ["Al", 6.61, 10.66, 9.34], ["Al", 14.82, 7.07, 3.77], ["Al", 2.48, -0.56, 2.93], ["Al", 5.79, -3.92, 4.06], ["Al", 3.61, -2.86, 5.05], ["Al", 3.35, -0.17, 5.33], ["Al", 12.62, -1.28, -5.27], ["Al", 4.84, -3.57, 1.54], ["Al", 7.53, -4.38, 1.83], ["Al", 15.85, 3.22, 5.33], ["Al", 17.75, 3.84, 9.15], ["Al", 17.63, 1.49, 10.08], ["Al", 17.21, 4.99, 6.93], ["Al", 15.29, 2.07, 7.82], ["Al", 18.88, 4.85, 4.89], ["Al", 15.94, 3.26, 11.24], ["Al", 13.99, -9.16, 4.12], ["Al", 17.23, 1.8, 13.21], ["Al", 12.69, -4.97, 4.24], ["Al", 19.47, 0.89, 11.87], ["Al", 15.63, -8.73, 1.86], ["Al", 21.16, -0.23, 10.1], ["Al", 17.39, 7.36, 4.24], ["Al", 14.88, 9.09, 1.95], ["Al", 9.8, -0.8, -5.89], ["Al", 13.1, 9.88, 3.93], ["Al", 11.53, -0.71, -8.12], ["Al", 16.93, 6.96, 1.6], ["Al", 8.08, -1.61, -3.73], ["Al", 10.78, -3.36, -1.29], ["Al", 11.07, -0.73, -0.65], ["Al", 6.48, -1.67, 0.51], ["Al", 10.69, -1.44, -3.32], ["Al", 15.69, 7.12, 6.34], ["Y", 15.75, -4.04, -0.47], ["Y", 6.27, -2.05, 6.47], ["Y", 17.43, -6.28, 1.8], ["Y", 12.0, 1.63, -5.89], ["Y", 15.23, -6.54, 4.8], ["Y", 3.57, 2.47, 3.17], ["Y", 9.51, -2.22, 1.53], ["Y", 10.32, -4.49, 6.76], ["Y", 8.38, -4.28, 14.12], ["Y", 9.61, -0.17, 13.45], ["Y", 8.22, 0.15, -1.21], ["Y", 10.7, -8.22, 8.16], ["Y", 8.23, 3.12, 0.68], ["Y", 10.05, 1.1, 7.06], ["Y", 5.89, 5.48, 8.72], ["Y", 18.3, 2.18, 3.2], ["Y", 8.04, 2.44, 10.32], ["Y", 7.95, 8.44, 7.45], ["Y", 13.1, -0.2, 8.86], ["Y", 17.54, -1.62, 5.89], ["Y", 14.31, 6.6, -3.06], ["Y", 12.0, 3.62, -2.76], ["Y", 15.13, 3.36, -1.18], ["Y", 9.93, 5.54, -1.11], ["Y", 13.01, 0.37, -2.63], ["Y", 11.77, 3.74, 1.53], ["Y", 14.97, 2.32, 2.34], ["Y", 9.07, 5.8, 10.09], ["Y", 13.07, 1.71, 5.39], ["Y", 9.91, 5.05, 13.91], ["Y", 7.52, -9.63, 7.61], ["Y", 7.17, -5.96, 8.7], ["Y", 14.42, -6.61, -2.56], ["Y", 14.86, -2.31, 10.73], ["Y", 12.29, 7.19, 2.11], ["Y", 8.59, 7.53, 4.07], ["Y", 12.86, -0.12, 12.59], ["Y", 3.41, -1.01, 0.17], ["Y", 11.29, 10.15, 7.01], ["Y", 12.48, 7.05, 5.76], ["Y", 5.46, -0.95, 3.26], ["Y", 18.23, 1.79, 6.9], ["Y", 10.07, 0.56, 17.39], ["Y", 9.76, -5.91, 3.58], ["Y", 12.9, -7.05, 1.87], ["Y", 8.06, 7.62, 12.74], ["Y", 7.83, -3.66, -1.26], ["Y", 13.02, -3.62, -3.4]]}, "notes_on_the_results": {"doubts": ["In the relaxation up to 90% of a cell's atoms on sites moved by over 0.6 Å, so the lattice has partly rebuilt itself, and the name says only how it began.", "A cell changed its shape by 10%, which a film's surroundings might not allow."]}, "run_times": ["relaxations with the learned potential PET-MAD, and not DFT, 4 runs (192 atoms): 39 to 259 s each on 4 vCPUs (AMD EPYC, Intel Xeon).", "PBEsol relaxation, in VASP, 5 runs (192 atoms): 560 to 4,462 s each on 32 vCPUs (AMD EPYC, Intel Xeon).", "r²SCAN single point with optical matrix elements, in VASP, 6 runs (192 atoms): 1,001 to 3,359 s each on 32 vCPUs (AMD EPYC, Intel Xeon).", "PBEsol single point with optical matrix elements, in VASP, 6 runs (192 atoms): 831 to 1,610 s each on 32 vCPUs (AMD EPYC).", "LDA single point with optical matrix elements, in VASP, 6 runs (192 atoms): 1,044 to 3,446 s each on 32 vCPUs (AMD EPYC, Intel Xeon)."]}